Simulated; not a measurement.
{"formula": "Li3SbS4", "space_group": "I-42m", "property": "Bader charges", "method": {"name": "r²SCAN, with Bader's analysis of the density", "program": "our DFT code", "known_error": "In our tests on over 100 crystals, our DFT code's and VASP's mean charges of an element differed by 0.01 e in the median, and by about 0.3 e at most, in perchlorates, where our DFT code's match a calculation with all the electrons."}, "notes": ["A Bader charge is not an oxidation state: in a salt it's usually smaller, and in an alloy it also counts how the atoms share the space.", "Our own script averages the atoms' charges, and gives any maximum of the density on a bond between two like atoms of a non-metal or metalloid to those atoms.", "The values leave out spin–orbit coupling.", "The remaining notes are on the crystal's structure and ground state.", "The gap in r²SCAN is typically 20 to 30% too narrow, by our tests."], "structure": {"cell": {"a": 5.653, "c": 10.911}, "sites": [["Li", "2a", 0, 0, 0], ["Li", "4d", 0, 0.5, 0.25], ["Sb", "2b", 0, 0, 0.5], ["S", "8i", 0.2389, 0.2389, 0.3746]], "relaxed_in": "r²SCAN", "starting_structure": "a calculated one from the Materials Project"}, "values": {"mean_charges_e": {"Li": 0.89, "Sb": 1.7, "S": -1.09}, "mean_basin_volumes_Å3": {"Li": 3.7, "Sb": 19.1, "S": 36.0}}, "ground_state": {"method": "r²SCAN", "program": "our DFT code", "energy_above_hull_meV_per_atom": 0, "magnetic_order": "none"}, "run_times": {"this_property": ["Our DFT code, r²SCAN single point with Bader charges (8 atoms, 245 k-points): 5 s on 4 vCPUs (AMD EPYC)."]}}